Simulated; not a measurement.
{"material": "amorphous Hf₇₄Ti₂₆ oxide", "nominal_atomic_percent": {"Hf": 24.67, "O": 66.67, "Ti": 8.67}, "how_its_cells_were_made": "The learned potential PET-MAD-S 1.6 cooled 6 melts of about 102 atoms (starting temperature 4100 to 4500 K) at 90 to 99 K/ps, with its pressure corrected to DFT's, to 45% of their starting temperature, and then to 300 K in a few ps. VASP, in r²SCAN+rVV10 without spin, then relaxed each glass's atoms and volume at 0 K. Springs kept the hot anions from pairing. So fast a quench leaves more disorder than a real glass has, and the composition may really crystallise or unmix.", "cell": "Number 2 of 6. One cell's values scatter about the glass's.", "atoms_in_the_cell": {"Hf": 25, "O": 68, "Ti": 9}, "structure": {"method": "A learned potential's quench, last relaxed in r²SCAN+rVV10 by our DFT code.", "cubic_cell_side_angstrom": 10.665, "positions_angstrom": {"Hf": [[0.93, 4.45, 6.97], [1.5, 7.43, 5.42], [9.73, 10.12, 7.91], [8.7, 10.33, 2.26], [5.15, 5.25, 1.05], [5.21, 7.33, 3.81], [3.01, 3.47, 9.98], [3.31, 10.24, 10.09], [3.74, 5.09, 5.77], [2.1, 1.45, 7.49], [3.6, 9.39, 6.3], [2.34, 5.18, 2.76], [8.45, 2.4, 6.03], [5.81, 3.28, 4.09], [10.45, 4.45, 0.11], [4.33, 6.46, 8.85], [6.88, 5.64, 6.22], [5.93, 8.82, 0.75], [5.49, 1.68, 1.15], [5.96, 10.52, 3.95], [1.45, 7.16, 8.9], [6.66, 8.88, 7.25], [2.81, 2.09, 4.27], [2.51, 9.52, 2.84], [9.19, 6.44, 7.84]], "O": [[9.06, 3.34, 9.89], [4.74, 3.22, 5.83], [7.45, 3.95, 5.19], [1.54, 3.3, 8.49], [3.31, 4.25, 1.22], [4.02, 6.36, 2.46], [6.77, 2.1, 10.3], [9.21, 4.03, 1.95], [6.23, 8.72, 2.71], [5.9, 3.49, 2.03], [1.21, 3.28, 3.29], [9.91, 3.59, 6.56], [0.97, 2.92, 0.42], [2.04, 9.31, 4.92], [5.8, 0.24, 7.72], [3.68, 3.93, 3.82], [3.51, 0.89, 5.88], [5.55, 10.49, 10.29], [2.59, 5.69, 9.82], [8.8, 6.31, 5.86], [10.63, 5.47, 9.04], [4.72, 1.5, 3.3], [0.7, 7.72, 0.2], [6.75, 7.51, 5.25], [1.77, 0.99, 9.49], [2.05, 3.01, 5.99], [10.23, 9.01, 1.92], [8.79, 8.93, 6.5], [10.06, 8.13, 8.76], [6.64, 1.54, 5.06], [6.88, 0.56, 2.13], [10.47, 7.94, 4.41], [2.0, 8.3, 7.2], [8.93, 6.74, 3.09], [9.37, 2.0, 4.26], [1.95, 0.69, 3.27], [9.99, 1.18, 1.74], [8.02, 9.15, 0.76], [4.85, 4.52, 9.78], [3.02, 8.26, 9.6], [6.67, 2.6, 7.83], [5.66, 9.69, 5.71], [3.93, 2.43, 8.29], [7.28, 7.11, 7.9], [5.38, 7.08, 10.58], [2.69, 5.72, 7.41], [9.15, 6.62, 0.53], [7.74, 9.71, 8.84], [0.35, 6.49, 6.89], [7.16, 4.95, 0.2], [0.48, 0.43, 7.01], [3.76, 1.73, 0.25], [7.94, 4.79, 7.96], [8.14, 9.71, 4.04], [4.84, 8.17, 7.7], [0.61, 5.55, 1.75], [3.27, 10.46, 8.03], [10.11, 10.4, 10.0], [1.75, 10.29, 0.9], [5.5, 5.37, 4.65], [6.52, 6.16, 2.38], [4.22, 9.36, 3.87], [3.72, 7.2, 5.28], [8.55, 1.06, 7.63], [1.81, 5.43, 4.88], [4.05, 9.46, 1.31], [1.77, 7.47, 3.01], [5.17, 5.48, 7.26]], "Ti": [[7.4, 3.79, 9.44], [10.22, 2.69, 2.86], [5.12, 1.92, 7.07], [0.66, 0.88, 0.25], [9.76, 8.46, 10.65], [0.0, 7.27, 2.41], [8.7, 7.95, 4.85], [7.0, 0.77, 8.91], [8.15, 5.66, 1.77]]}}, "density": {"method": "The volume that VASP's r²SCAN+rVV10 gave after the learned potential's quench.", "known_error": "It was 4% from the measured density (root mean square) in 45 oxide glasses and dense films.", "g_per_cm3": 8.19}, "thermal_conductivity": {"method": "Calculated by the harmonic theory of Allen and Feldman, in r²SCAN+rVV10 without spin, by our plane-wave PAW DFT code. That relaxed the cell's atoms again at its volume, to 0.003 eV/Å, and found its force constants by perturbation theory, at 500 eV and Γ. They were interpolated to 4×4×4 wavevectors, with the long-ranged forces of the Born charges. A mode's diffusivity sums its couplings to the others by the heat flux, and we gave that sum's delta function a Gaussian's standard deviation of 1.1 meV, which is four spacings of the lower half of the modes. The modes have Bose–Einstein statistics, and the structure is frozen at every temperature. Anharmonicity, the long free paths of sound waves, any electrons' heat and a film's interfaces are left out.", "known_error": "It usually reads low, and it failed its check on films. For about 55 bulk oxide glasses at room temperature, it gave a median 0.8 of the measured value, and 0.65 to 1.1 for eight in ten. About a quarter of those were measured as diffusivities, which we multiplied by our own heat capacities. For 19 oxide and nitride films the median was 0.8 too, but that range was 0.5 to 1.6, and it predicted the changes between one laboratory's films no better than assuming none. In–Zn and In–Ga–Zn oxides read 0.45 to 0.75, and no oxide of Hf or Zr could be checked. Other temperatures are nearly unchecked, and the cold values can be much lower still, as Si₃N₄'s was at 100 K.", "at_300_k_w_per_m_k": 0.89, "along_x_y_and_z_at_300_k_w_per_m_k": [0.888, 0.873, 0.91], "by_temperature_w_per_m_k": {"100 K": 0.411, "150 K": 0.586, "200 K": 0.72, "250 K": 0.819, "300 K": 0.89, "400 K": 0.981, "500 K": 1.03, "600 K": 1.06}}, "dielectric_response": {"method": "Perturbation theory in r²SCAN+rVV10 by our DFT code, on a shifted 2×2×2 mesh, with the ions' part from the harmonic modes at Γ. One soft mode can dominate that part in a cell.", "known_error": "These weren't themselves checked against measurements. In 356 oxide cells both constants were a median 2% above those of a method in VASP, whose static constant erred by about 25% against measured oxides. That one was 1.6 to 1.8 times too high for five of nine films with much La or Zr, and only 0.4 to 0.6 of the four highest measured constants, those of Nb₂O₅, SrTa₂O₆, LaLuO₃ and a bismuth borate.", "electronic_dielectric_constant": 4.75, "static_dielectric_constant": 21.2, "mean_born_charges_e": {"Hf": 5.11, "O": -2.52, "Ti": 4.87}}, "run_times": ["r²SCAN+rVV10 relaxation, perturbation theory with a field and Allen–Feldman sums in our DFT code (102 atoms): 889 s on 16 vCPUs (AMD EPYC)."]}